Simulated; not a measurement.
{"formula": "Bi4FeAl7O18", "space_group": "P2", "property": "band gap and magnetic moments under pressure", "method": {"name": "r²SCAN+U (U = 2.5 eV on Fe), from cells of slightly less and more volume with the shape and atoms relaxed, at 0 K", "program": "dft", "known_error": "In our tests of r²SCAN on nine mostly stiff crystals without moments, the gap's dE/d ln V was on average 1.0 eV from the measured one and its dE/dP 7 meV per GPa, though a soft crystal's error per GPa can be many times that, and those tests say nothing of a magnet's slopes."}, "notes": ["The slopes leave out spin–orbit coupling, which can change them.", "The remaining notes are on the crystal's structure and ground state.", "In our tests on oxides, the gap in r²SCAN with a U missed measured ones by 0.5 eV on average, and was about as often too wide as too narrow.", "r²SCAN+U can choose the wrong magnetic order, or give one to a crystal that really has none."], "caution": "Some of these results are doubtful; see the notes after them.", "structure": {"cell": {"a": 7.773, "b": 5.755, "c": 8.173, "beta": 90.15}, "sites": [["Bi", "2e", 0.1747, -0.0027, 0.3319], ["Bi", "2e", 0.3289, 0, 0.8295], ["Fe", "1a", 0, 0.2645, 0], ["Al", "1a", 0, 0.7424, 0], ["Al", "1d", 0.5, 0.2627, 0.5], ["Al", "1d", 0.5, 0.7397, 0.5], ["Al", "2e", 0.15, 0.5048, 0.6583], ["Al", "2e", 0.3552, 0.5027, 0.1626], ["O", "1b", 0, 0.5168, 0.5], ["O", "1c", 0.5, 0.4993, 0], ["O", "2e", 0.1283, 0.7484, 0.7934], ["O", "2e", 0.13, 0.2503, 0.7821], ["O", "2e", 0.1416, 0.5141, 0.0906], ["O", "2e", 0.148, 0.99, 0.0678], ["O", "2e", 0.3584, 0.0004, 0.5658], ["O", "2e", 0.3625, 0.5017, 0.584], ["O", "2e", 0.374, 0.2531, 0.2932], ["O", "2e", 0.3784, 0.7501, 0.2939]], "relaxed_in": "r²SCAN+U (U = 2.5 eV on Fe)", "starting_structure": "a guess, made by putting other elements into another crystal's structure, and relaxing or resizing it with learned potentials"}, "values": {"gap_slope_with_pressure_meV_per_GPa": null, "gap_slope_with_log_volume_eV": null, "least_direct_gap_slope_with_log_volume_eV": -0.31, "log_moment_slope_with_log_volume": 0.01, "hydrostatic_bulk_modulus_GPa": 116}, "ground_state": {"method": "r²SCAN+U", "program": "dft", "energy_above_hull_meV_per_atom": 7, "band_gap_eV": 2.97, "band_gap_with_spin_orbit_eV": 2.91, "magnetic_order": "antiferromagnetic"}, "notes_on_the_results": {"notes": ["With 2% less and more volume (steps of 0.02 in ln V), and the shape and atoms relaxed, in the same magnetic order, the pressure changes by +2.42 and −2.22 GPa, which is a bulk modulus of 116 GPa. Each 1% of volume changes a by 0.41%, b by 0.29% and c by 0.31%, and the angles too.", "The r²SCAN+U gap changes by −3 meV when squeezed and by −9 meV when stretched. Those make no single slope, as the bottom of the conduction bands moves to another k-point when stretched. The squeezed side alone gives a dE/d ln V of 0.14 eV and the stretched side −0.45, and neither counts as a result.", "The least direct gap changes by +3 meV when squeezed and by −9 meV when stretched, so its dE/d ln V is −0.31 eV and its dE/dP is 2.7 meV per GPa. The two sides differ, so that slope is rough.", "The integral of the spin density's size, which is 0.17 μB per atom, changes by −0.03% when squeezed and by +0.03% when stretched, so d ln m/d ln V is 0.01.", "A slope of under 1 eV in the volume is within the method's error, so even its sign is unsure."]}, "run_times": {"this_property": ["r²SCAN+U relaxation in a fixed cell, 7 runs (60 atoms, 60 k-points, spin-polarised): from 2.5 min (3 steps) to 5.8 min (5 steps) on 16 vCPUs (AMD EPYC), summing to 28 min.", "r²SCAN+U single point with band energies, 3 runs (60 atoms, 60 k-points, bands at 38 k-points, spin-polarised): 1.8 to 2.4 min each on 16 vCPUs (AMD EPYC), summing to 6.0 min.", "Together these used 9.0 vCPU-hours."]}}